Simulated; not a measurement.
{"formula": "SrMgSn", "space_group": "Pnma", "property": "core-level binding energy in X-ray photoemission", "of": {"line": "Sr 3d5/2"}, "method": {"name": "HSE06 without the valence electrons' spin–orbit coupling, with a core electron lifted to the Fermi level on one atom in a supercell of 48 atoms, and the valence electrons relaxed (ΔSCF)", "program": "dft", "known_error": "In our tests without moments, this calculation in HSE06 put 15 measured lines of elements past Ti too low by 0.4 to 2.8 eV, so only differences between one element's crystals should be set against measurements."}, "notes": ["The energies are the calculation's own, with no measured line to set their scale. In the supercell, the DFT code's search for a lower state of the electrons was off. Satellites, vibrations and surfaces are left out."], "caution": "Some of these results are doubtful; see the notes after them.", "structure": {"cell": {"a": 8.209, "b": 4.888, "c": 8.856}, "sites": [["Sr", "4c", 0.0109, 0.25, 0.1895], ["Mg", "4c", 0.1474, 0.25, 0.5678], ["Sn", "4c", 0.2788, 0.25, 0.8931]], "relaxed_in": "r²SCAN", "starting_structure": "a measured one from the Crystallography Open Database"}, "values": {"binding_energy_from_the_fermi_level_eV": 132.9, "counted_from": "the Fermi level"}, "ground_state": {"method": "r²SCAN", "program": "dft", "energy_above_hull_meV_per_atom": 0, "magnetic_order": "none"}, "notes_on_the_results": {"notes": ["The crystal has few states at the Fermi level, so the lifted electron may raise that level in the supercell, and the energy with it. In r²SCAN such crystals' lines lay up to 0.8 eV above those with the electron taken out.", "The same calculation in plain r²SCAN gives 134.26 eV. Part of that difference is the core's own, and alike in all of the element's crystals.", "Its levels on this calculation's k-points leave a gap of 0.3 eV, above which the hole's electron has to lie, so the energies may be too high.", "The remaining notes are on the crystal's structure and ground state.", "The ground state's bands, in r²SCAN, touch or overlap only slightly, and that functional can close a real gap."]}, "run_times": {"this_property": ["HSE06 single point (12 atoms, 64 k-points): 43 s on 16 vCPUs (AMD EPYC).", "HSE06 ΔSCF core-level binding energy from a ground state and a spin-polarised core-hole run (48 atoms, 16 k-points): 86 min on 32 vCPUs (Intel Xeon).", "r²SCAN single point (12 atoms, 64 k-points): 7 s on 4 vCPUs (AMD EPYC).", "r²SCAN ΔSCF core-level binding energy from a ground state and a spin-polarised core-hole run (48 atoms, 16 k-points): 3.5 min on 16 vCPUs (AMD EPYC).", "Together these used 47 vCPU-hours."]}}